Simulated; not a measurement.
{"formula": "NpSn2F8", "space_group": "C2/m", "property": "Bader charges", "method": {"name": "r²SCAN+rVV10, with Bader's analysis of the density", "program": "our DFT code", "known_error": "In our tests on over 100 crystals, our DFT code's and VASP's mean charges of an element differed by 0.01 e in the median, and by about 0.3 e at most, in perchlorates, where our DFT code's match a calculation with all the electrons."}, "notes": ["Sites are numbered by element in the order of the structure's list, and are given only where an element's atoms differ by 0.05 e or more.", "A Bader charge is not an oxidation state: in a salt it's usually smaller, and in an alloy it also counts how the atoms share the space.", "Our own script averages the atoms' charges, and gives any maximum of the density on a bond between two like atoms of a non-metal or metalloid to those atoms.", "The values leave out spin–orbit coupling.", "The remaining notes are on the crystal's structure and ground state.", "A partly filled 5f shell has several states in r²SCAN, and a calculation can end in one that is up to 0.1 eV per atom above the lowest, with another gap and another ranking of the magnetic orders.", "The ground state's moments on neptunium are the spins alone, without the orbital moments that spin–orbit coupling brings. The real moments on neptunium, and their order, may be quite different, or they may vanish.", "r²SCAN puts the filled 5f levels of neptunium too high and the empty ones too low, so the real gap may be much wider than r²SCAN's, as it was by 1.5 to 2 eV in our tests of three dioxides.", "With spin–orbit coupling a gap in r²SCAN+rVV10 is usually too narrow, so it needn't be nearer the real one than the gap without.", "r²SCAN+rVV10 can choose the wrong magnetic order, or give one to a crystal that really has none."], "caution": "The crystal's structure or ground state is in some doubt; see the notes after the results.", "values": {"mean_charges_e": {"Np": 2.8, "Sn": 1.68, "F": -0.77}, "charges_of_unlike_sites_e": {"F1": -0.77, "F2": -0.75, "F3": -0.8, "F4": -0.76}, "mean_basin_volumes_Å3": {"Np": 15.4, "Sn": 18.8, "F": 12.9}}, "structure": {"cell": {"a": 14.793, "b": 4.006, "c": 5.718, "beta": 112.56}, "sites": [["Np", "2a", 0, 0, 0], ["Sn", "4i", 0.3216, 0, 0.3484], ["F", "4i", 0.0992, 0, 0.4193], ["F", "4i", 0.1405, 0, 0.9688], ["F", "4i", 0.2863, 0, 0.676], ["F", "4i", 0.5048, 0, 0.7909]], "relaxed_in": "r²SCAN+rVV10", "starting_structure": "a calculated one from the Alexandria database"}, "ground_state": {"method": "r²SCAN+rVV10", "program": "our DFT code", "energy_above_hull_meV_per_atom": 51, "magnetic_order": "ferromagnetic", "kind_of_order_is_decided_in_this_method": false}, "notes_on_the_results": {"notes": ["The remaining notes are on the crystal's structure and ground state.", "The magnetic order is undecided, since the lowest states are too close to rank with confidence.", "The gap depends on the order: in r²SCAN+rVV10 and on the same k-points, another state, with opposed spins and no net moment, has a gap that is 0.08 eV wider."]}, "run_times": {"this_property": ["Our DFT code, r²SCAN+rVV10 single point with Bader charges (11 atoms, 360 k-points, spin-polarised): 43 s on 16 vCPUs (Intel Xeon)."]}}